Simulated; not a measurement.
{"formula": "Ba2YSnO6", "space_group": "Fm-3m", "property": "magnetic ground state among collinear orders", "method": {"name": "r²SCAN", "program": "dft", "known_error": "On oxides and halides that come out as metals without a U in our tests, it told rightly whether a magnet has a net moment or is an antiferromagnet in 25 of 44, and gave moments to 32 of 38 that have no magnetic order. Its competing phases and elements may have used any of our builds. Put on one zero, their energies agreed within 0.13 meV per atom in nine of ten, but about one magnetic run in fifty ended in another state."}, "notes": ["The moments are spins alone, and a site's is that within a sphere whose radius is about 0.4 of its atom's shortest bond.", "The values with spin–orbit coupling rest on a further run, with no atom moved and the spins started along c. All the others leave it out.", "r²SCAN can give a metal moments that are too large, or that the real one lacks, and can choose the wrong order."], "caution": "Some of these results are doubtful; see the notes after them.", "structure": {"cell": {"a": 8.544}, "sites": [["Ba", "8c", 0.25, 0.25, 0.25], ["Y", "4a", 0, 0, 0], ["Sn", "4b", 0.5, 0.5, 0.5], ["O", "24e", 0.2596, 0, 0]], "relaxed_in": "r²SCAN", "starting_structure": "a calculated one from the Open Quantum Materials Database"}, "values": {"magnetic_order": "ferromagnetic", "kind_of_order_is_decided_in_this_method": true, "net_moment_μB_per_formula_unit": 1.0, "magnetisation_T": 0.075, "site_moments_μB": {"O": 0.17}, "spin_polarisation_at_fermi_level_percent": -99, "whole_band_gap_of_the_insulating_spin_eV": 5.45, "with_spin_orbit": {"sizes_of_spin_moments_μB": {"O": 0.17}, "net_spin_moment_μB_per_formula_unit": 1.0}, "without_it_on_the_same_k_points": {"sizes_of_spin_moments_μB": {"O": 0.17}, "net_spin_moment_μB_per_formula_unit": 1.0}, "list_of_orders": [{"order": "parallel spins", "energy_meV_per_magnetic_atom": 0}, {"order": "no moments", "energy_meV_per_magnetic_atom": 7.8}]}, "ground_state": {"method": "r²SCAN", "program": "dft", "energy_above_hull_meV_per_atom": 59}, "notes_on_the_results": {"notes": ["By their coarse meshes of k-points, the list's energies can be several meV off.", "The polarisation is averaged over about 0.1 eV, and is negative since it favours the minority spin.", "This is the lowest state found from eight collinear starts. The list's distances and energies, per O, are from rougher runs with fewer k-points, on the structure relaxed from parallel spins. With the full k-points, and relaxed only where that promised a gain, the best other state lies 7.2 meV per O higher.", "It is a half-metal, with its gap in the majority spin. The crystal's carriers and moments are those of holes in its anions' p bands. A functional without exact exchange spreads such holes too far, and so can a hybrid on the same symmetric structure. A real crystal would probably trap them, on single anions or in bonds between two, and not be a magnetic metal."]}}